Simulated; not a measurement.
{"subject": "2H-MoSe₂ with N on 2.08% of the Se sites (6.7×10²⁰ cm⁻³)", "series": ["Dopants on 2.08% of the Se sites of 2H-MoSe₂ (6.7×10²⁰ cm⁻³)", "N on Se in 2H-MoSe₂"], "host": {"name": "2H-MoSe₂", "space_group": "P6_3/mmc", "conventional_vectors_ang": {"a": [3.305, 0.0, 0.0], "b": [-1.653, 2.863, 0.0], "c": [0.0, 0.0, 13.093]}, "about": "Its lattice was relaxed beforehand in our DFT code, with r²SCAN+rVV10. It's the bulk layered crystal, and not a monolayer. Where the cell has several layers, only one holds a dopant.", "conduction_edge_at": "0.54 of the way from Γ to K", "valence_edge_at": "Γ"}, "cell": {"about": "One neutral dopant in a periodic cell with the undoped lattice, so the dopants form an ordered array, all of them substitutional, with no pairs, clusters or compensating defects. It doesn't show whether so much can be dissolved, or how much of it would be active in a real sample. In particular, one neutral dopant can't form a negative DX centre by taking another's electron.", "formula": "Mo24Se47N", "nearest_dopants_apart_ang": 11.4, "vectors_ang": [[9.916, -5.725, 0.0], [0.0, -11.45, 0.0], [0.0, 0.0, -13.093]]}, "structure": {"method": "r²SCAN+rVV10 in VASP 6.6.1 (our patched build), on a k-mesh of 3×3×3, through Γ, with our own optimiser. PBEsol first relaxed 6 starts with no symmetry in a cell of 72 atoms: the dopant on its site, with its neighbours moved out or in, with a bond broken in either of two ways, and shaken. r²SCAN+rVV10 then relaxed the lowest few there, each with the symmetry that it nearly had, and the best once more with no symmetry and a bond stretched. A form with less symmetry is taken only if it's lower by about 0.03 eV. In r²SCAN+rVV10, a dopant whose valence differs from the replaced atom's began with a moment, and unless one is given lost it, or was lower without it. A hybrid's own relaxation, which wasn't run, might trap a carrier that this leaves free.", "site": "Se site, beside 3 Mo", "point_group": "3m", "keeps_the_site's_symmetry": true, "dopant's_move_ang": 0.76, "bonds_ang": ["Mo 2.000", "Mo 2.000", "Mo 2.000"], "moment_bohr_magnetons": 0.64, "the_replaced_atom's_bonds_ang": ["Mo 2.530", "Mo 2.530", "Mo 2.530"], "atoms_near_the_dopant_ang": ["N 0.000 0.000 0.000", "Mo 1.530 -0.883 0.937", "Mo -1.530 -0.883 0.937", "Mo 0.000 1.767 0.937", "Se 0.000 0.000 2.786", "Se 1.621 -2.798 -0.756", "Se 1.612 2.802 -0.756", "Se 3.233 -0.005 -0.756", "Se -3.233 -0.005 -0.756", "Se -1.621 -2.797 -0.756", "Se -1.612 2.802 -0.756", "Mo 3.305 1.908 0.886", "Mo -3.305 1.908 0.886", "Mo 0.000 -3.816 0.886", "Se 1.651 -2.855 2.544", "Se 1.647 2.858 2.544", "Se 3.298 -0.003 2.544", "Se -3.298 -0.003 2.544", "Se -1.651 -2.855 2.544", "Se -1.647 2.858 2.544"]}, "lattice_strain": {"method": "r²SCAN+rVV10 in VASP 6.6.1 (our patched build): the doped cell's stress, less the undoped cell's and corrected for the plane waves' cutoff and the forces left on its atoms, over the host's stiffness. This is the strain that would free the cell, to first order, averaged over the dopant's orientations. It includes the free carriers' own effect. The bands below are at the undoped lattice, and the gap's further change is the undoped host's under this strain, in r²SCAN+rVV10.", "known_error": "Against measured lattices, for 17 dopants in Si, Ge, diamond, GaAs, GaSb and two oxides, the median error in the strain over the dopants' density was 0.25 Å³, or 9%, with every sign right, which passed our check. In those oxides, Nb's in SrTiO₃ was 1% too large, and Sn's in In₂O₃ 37% too small. It has no layered host.", "mean_linear_strain_percent": -0.197, "by_axis_percent": {"across c": -0.216, "along c": -0.159}, "linear_strain_over_the_dopants'_density_ang3": -2.93, "gap's_further_change_eV": -0.004}, "bands": {"method": "Each method is a self-consistent run in VASP 6.6.1 (our patched build) on the structure above, with a Gaussian smearing of 0.08 eV and no spin–orbit coupling. Our own script unfolds its orbitals by projecting them on the host's Bloch states. A doped cell's band edge is where most of the weight of the host's edge state has gone, so the dopant's own states may lie in the gap beyond it. Where the dopant splits degenerate states, an edge or valley is the mean of those that fold onto one k-point of the cell. Changes are from the same cell with no dopant, and an edge's own shift is against the mean potential at the cores of the host's atoms beyond the dopant's neighbours. A share on an atom is that of the weight within all the atoms' spheres. Carriers count as free where over half of their orbital (or 35%, if that gives a whole number of them) lies on the host's few states nearest the edge, or nearly all on its nearest dozen, and the edge itself holds some. Two filled orbitals that share one such state evenly count as one. The plane waves reach 430 eV, with the PAW files Mo_sv, N_GW and Se_GW. Levels are from the doped cell's valence edge, and their ranges are over the k-points that were run. The dopant's own are the states with over a quarter of their weight on it, within the energies that were looked at. For these levels, an edge that isn't well defined is taken as the undoped cell's, aligned by the potential at the cores, or, in a cell with no free carriers or partly filled band, as its lowest empty level, if that is higher.", "known_error": "Which of a dopant's carriers are bound, and its own levels, weren't checked against measurements, and one dopant in a cell can't be a mixture of charge states. Mo on 6.25% of In₂O₃'s In sites has no free electrons here in HSE06, though measured Mo-doped films have 2 to 5×10²⁰ cm⁻³. In our tests on F in ZnO and Al in Si, a cutoff of 620 eV with finer grids moved the meta-GGAs' change of gap, Fermi level and mass by at most 1%. For Al in 54 atoms of Si, a finer k-mesh moved HSE06's by 3%, 1% and under 1%. The array's shape matters. For 147 dopants in two shapes of cell, scaled to one concentration, r²SCAN's change of gap differed by a median of 0.012 eV (28% of it), and for one in ten by over 0.04 eV, or more than its own size.", "r²SCAN, a meta-GGA": {"k_mesh": "3×3×3, through Γ", "spin": "It was started with a moment, and the array's moments are all parallel. An edge's level is the two spins' mean.", "outcome": "The dopant mixes so strongly with the host's valence band that its holes are neither clearly free nor clearly bound, so they are given no number, Fermi level or mass.", "moment_bohr_magnetons": {"cell": 0.65, "in_the_dopant's_sphere": 0.11, "in_its_neighbours'": 0.04}, "undoped_gap_eV": 0.998, "conduction_edge": {"shift_eV": 0.064, "weight_kept_percent": 91, "on_the_dopant_percent": 0.3, "split_in_the_minority_spin_between": [{"shift_eV": 0.023, "weight_percent": 59}, {"shift_eV": 0.1, "weight_percent": 19}, {"shift_eV": 0.182, "weight_percent": 7}], "minority_spin_over_majority_eV": 0.013}, "valence_edge": {"note": "It isn't well defined, since the dopant spreads its weight over levels that lie well apart.", "split_in_the_minority_spin_between": [{"shift_eV": -0.394, "weight_percent": 31}, {"shift_eV": 0.245, "weight_percent": 64}]}, "next_valleys": [{"band": "conduction", "at": "0.25 of the way from K to H", "from_the_edge_when_undoped_eV": 0.179, "change_eV": -0.105}, {"band": "valence", "at": "K", "from_the_edge_when_undoped_eV": 0.322, "change_eV": null}], "impurity_bands_in_the_gap": [{"spin": "minority", "mean_eV": 0.12, "range_eV": [0.02, 0.25], "filled_percent": 17, "on_the_dopant_percent": 12, "on_its_neighbours_percent": 16, "can_hold_electrons": 1}], "energies_looked_at_eV": [-1.2, 1.9]}, "TASK, a meta-GGA made for band gaps": {"k_mesh": "3×3×3, through Γ", "spin": "It was started with a moment, and the array's moments are all parallel. An edge's level is the two spins' mean.", "outcome": "The dopant mixes so strongly with the host's valence band that its holes are neither clearly free nor clearly bound, so they are given no number, Fermi level or mass.", "moment_bohr_magnetons": {"cell": 0.6, "in_the_dopant's_sphere": 0.11, "in_its_neighbours'": 0.03}, "undoped_gap_eV": 1.223, "conduction_edge": {"shift_eV": 0.059, "weight_kept_percent": 91, "on_the_dopant_percent": 0.2, "split_in_the_minority_spin_between": [{"shift_eV": -0.034, "weight_percent": 16}, {"shift_eV": 0.055, "weight_percent": 55}, {"shift_eV": 0.127, "weight_percent": 13}], "minority_spin_over_majority_eV": 0.013}, "valence_edge": {"note": "It isn't well defined, since the dopant spreads its weight over levels that lie well apart.", "split_in_the_minority_spin_between": [{"shift_eV": -0.4, "weight_percent": 32}, {"shift_eV": 0.27, "weight_percent": 64}]}, "next_valleys": [{"band": "conduction", "at": "0.25 of the way from K to H", "from_the_edge_when_undoped_eV": 0.033, "change_eV": -0.102}, {"band": "valence", "at": "K", "from_the_edge_when_undoped_eV": 0.329, "change_eV": null}], "impurity_bands_in_the_gap": [{"spin": "minority", "mean_eV": 0.12, "range_eV": [0.02, 0.27], "filled_percent": 20, "on_the_dopant_percent": 12, "on_its_neighbours_percent": 17, "can_hold_electrons": 1}], "energies_looked_at_eV": [-1.1, 2.1]}, "LAK, a meta-GGA made for gaps and bonding": {"k_mesh": "3×3×3, through Γ", "spin": "It was started with a moment, and the array's moments are all parallel. An edge's level is the two spins' mean.", "outcome": "The dopant mixes so strongly with the host's valence band that its holes are neither clearly free nor clearly bound, so they are given no number, Fermi level or mass.", "moment_bohr_magnetons": {"cell": 0.79, "in_the_dopant's_sphere": 0.14, "in_its_neighbours'": 0.04}, "undoped_gap_eV": 1.063, "conduction_edge": {"shift_eV": 0.062, "weight_kept_percent": 92, "on_the_dopant_percent": 0.3, "split_in_the_minority_spin_between": [{"shift_eV": 0.025, "weight_percent": 60}, {"shift_eV": 0.089, "weight_percent": 13}, {"shift_eV": 0.166, "weight_percent": 13}], "minority_spin_over_majority_eV": 0.02}, "valence_edge": {"note": "It isn't well defined, since the dopant spreads its weight over levels that lie well apart.", "split_in_the_minority_spin_between": [{"shift_eV": -0.389, "weight_percent": 32}, {"shift_eV": 0.278, "weight_percent": 63}]}, "next_valleys": [{"band": "conduction", "at": "0.25 of the way from K to H", "from_the_edge_when_undoped_eV": 0.172, "change_eV": -0.103}, {"band": "valence", "at": "K", "from_the_edge_when_undoped_eV": 0.313, "change_eV": null}], "impurity_bands_in_the_gap": [{"spin": "minority", "mean_eV": 0.15, "range_eV": [0.06, 0.28], "filled_percent": 10, "on_the_dopant_percent": 12, "on_its_neighbours_percent": 16, "can_hold_electrons": 1}], "energies_looked_at_eV": [-1.1, 2.0]}, "no_result": {"HSE06": "It wasn't run in this cell."}}, "run_times": ["PBEsol relaxation of a doped cell in VASP, 6 runs (72 atoms): 567 to 1,717 s each on 16 vCPUs (AMD EPYC).", "r²SCAN+rVV10 relaxation of a doped cell in VASP, 3 runs (72 atoms): 2,399 to 6,144 s each on 32 vCPUs (AMD EPYC, Intel Xeon).", "r²SCAN bands of the doped cell in VASP (72 atoms): 1,678 s on 32 vCPUs (Intel Xeon).", "r²SCAN bands of the undoped cell in VASP (72 atoms): 800 s on 32 vCPUs (AMD EPYC).", "TASK bands of the doped cell in VASP (72 atoms): 2,263 s on 32 vCPUs (AMD EPYC).", "TASK bands of the undoped cell in VASP (72 atoms): 1,196 s on 32 vCPUs (AMD EPYC).", "TASK bands of the undoped cell with carriers in a uniform background in VASP (72 atoms): 862 s on 32 vCPUs (AMD EPYC).", "LAK bands of the doped cell in VASP (72 atoms): 1,729 s on 32 vCPUs (AMD EPYC).", "LAK bands of the undoped cell in VASP (72 atoms): 744 s on 32 vCPUs (Intel Xeon).", "r²SCAN+rVV10 stress of the doped cell in VASP (72 atoms): 2,245 s on 32 vCPUs (AMD EPYC).", "r²SCAN+rVV10 stress of the undoped cell in VASP (72 atoms): 1,005 s on 32 vCPUs (AMD EPYC)."]}